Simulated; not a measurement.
{"formula": "SrIr4Sn6", "space_group": "I-42m", "property": "optical response and colour of a metal", "method": {"name": "r²SCAN", "program": "dft", "known_error": "In our tests on 21 metals, its reflectance near 633 nm missed the measured one by 4 percentage points in the median, but by 19 to 28 in copper, TiN and AuAl₂, and in an earlier test by 38 in VN."}, "notes": ["The spectrum is that of independent particles, without local fields or spin–orbit coupling. The free electrons' damping isn't calculated, but taken as 0.1 eV. The transitions between bands are smeared by 0.1 eV, and their lifetimes, which would smooth peaks and dips, are left out.", "A reflectance is a flat surface's at normal incidence, and the colour is that of its mirror reflection in daylight. They and ε are means over polarisations. The film is free-standing and has that mean ε, and the sunlight is AM1.5G. The sphere is far smaller than the wavelength, and a value for a range is a mean over photon energy.", "The lowest plasmon is taken as the first energy at which ε₁ rises through zero with an ε₂ under 2, or under 5 if that zero is sharp. The strongest peak of energy loss can lie far higher. Over 8 eV ε₁ often grazes zero, so the plasmon can be many eV wide, and another zero could have counted. Its energy hasn't been tested against measurement."], "structure": {"cell": {"a": 7.044, "c": 9.684}, "sites": [["Sr", "2a", 0, 0, 0], ["Ir", "8i", 0.1793, 0.1793, 0.419], ["Sn", "4c", 0, 0.5, 0], ["Sn", "8i", 0.1694, 0.1694, 0.7002]], "relaxed_in": "r²SCAN", "starting_structure": "a calculated one, made by putting other elements into a structure from the Materials Project or the Crystallography Open Database and relaxing it with the learned potential PET-OMat"}, "values": {"unscreened_plasma_energy_of_free_electrons_eV": 2.92, "least_unscreened_plasma_energy_over_polarisations_eV": 1.62, "polarisation_of_plasmon_and_onset": "across c", "lowest_plasmon_eV": 14.76, "interband_onset_eV": null, "reflectance_percent": {"450 nm": 47, "550 nm": 50, "633 nm": 43, "650 nm": 42}, "permittivity_at_633_nm": {"ε1": 19, "ε2": 9.9}, "interband_ε2": {"0.5 eV": 16, "0.75 eV": 6.6, "1 eV": 8.7, "1.25 eV": 9.3, "1.5 eV": 7.5, "2 eV": 10, "3 eV": 21, "5 eV": 10}, "colour_CIELAB": {"L*": 75, "a*": -6, "b*": 0, "C*": 6}, "sunlight_absorbed_by_an_opaque_piece_percent": 56, "daylight_through_a_10_nm_film_percent": 22, "width_of_hyperbolic_range_eV": 0.25, "absorption_of_a_small_sphere_in_water_um2_per_um3": {"400 to 700 nm": 7.7, "700 to 1350 nm": 4.2}, "mean_interband_ε2_from_800_to_2500_nm": 8.5}, "ground_state": {"method": "r²SCAN", "program": "dft", "energy_above_hull_meV_per_atom": 0, "magnetic_order": "none"}, "notes_on_the_results": {"notes": ["The free electrons' plasma energy is 2.92 eV (3.4 across c and 1.6 along c). The plasmon is given for light polarised across c, where the crystal conducts best. That polarisation's ε₁ first rises through zero at 0.87 eV, but with an ε₂ of 8.4 that is too damped to count as a plasmon. The lowest zero that is sharp, or has little loss, is the plasmon at 14.76 eV.", "Up to 8 eV, the mean ε₂ of the transitions between bands has a local peak of 23 at 2.4 eV. For light polarised across c, the ε₂ of the transitions between bands is already over 1 at 0.3 eV, the lowest energy that is looked at, so no onset is given. A clear window, in which it stays under 1 just above the plasmon, is looked for only where the plasmon lies under 5 eV.", "Between 0.5 and 5 eV, a small sphere of it in water absorbs with its most prominent peak at 0.84 eV, where its cross-section for each volume is 7.0 μm² per μm³ and ε is −1.7 + 8.6i for the polarisation that absorbs most. By 5 eV that cross-section has risen further, to 50. The sphere's plasmon needs ε₁ near −3.5 and a small ε₂.", "From 0.45 eV to 0.70 eV the crystal is hyperbolic: ε₁ is negative for one polarisation and positive for another, and in both larger in size than ε₂. The loss matters least at 0.60 eV, where ε is −23 + 18i across c and 18 + 3.2i along c. Its lower end is set by the negative ε₁, and just beyond it ε is −44 + 45i across c. Its upper end is set by the negative ε₁, and just beyond it ε is −11 + 11i across c."]}, "run_times": {"this_property": ["r²SCAN single point with independent-particle optics (11 atoms, 7×7×7 k-mesh, 176 bands, k·p interpolation between the k-points): 2.6 min on 4 vCPUs (AMD EPYC)."]}}